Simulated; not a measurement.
{"case": "B in place of Si at the interface of NiSi(001) on Si(001)", "method": "The results below are calculated by density functional theory, and not measured. Each follows the name of its functional. The learned potential PET-MAD relaxed 308 starting structures. From its lowest and displacements of the best, r²SCAN in our DFT code (PAW, 500 eV, Gaussian smearing of 0.1 eV) relaxed 34 to 0.02 eV/Å on a shifted 3×2 k-mesh, and gave the listed sites' values on 5×4. The slab has a dipole correction. Its two ends are held, at the distance that PET-MAD's relaxation or else the clean cell gave, unless r²SCAN's stress across it was over 0.3 GPa and so reset that. HSE06, also in our DFT code, ran on the whole cell at r²SCAN's structures. Its value is its difference from r²SCAN on 3×2, added to r²SCAN's. Taking that on 2×2 instead moves the energies and shifts that are given by up to 0.05 eV. For 3 of HSE06's sites our DFT code warned that a state with a gap or unpaired electrons might lie lower, which wasn't pursued. Band edges are the bulk crystal's in the same functional, placed in the cell by the potential at its atoms. For the lower density, only each region's lowest site, and any undistorted rival of a distorted one, were relaxed again by r²SCAN in a wider cell, with spin where they had it and values on 2×3. The meshes leave a change of under about 0.03 eV between the densities unresolved. A site has spin only where a moment is given. Nothing has spin–orbit coupling.", "check_against_measurements": "This method failed its check against measurements: r²SCAN missed 14 segregation and partition energies at silicides and germanides by 0.46 eV (root mean square), against 0.28 eV for guessing zero, though nearly all of those rest on one study each and about half weren't at equilibrium. Its shifts at the lowest site missed 22 measured changes in the effective barrier, mostly at unknown densities of dopant, by 0.26 eV, against 0.29 eV for guessing no change, and had the right sign for only 11 of the 15 that were 0.1 eV or more. No measurement tested the segregation energy from the semiconductor's interior, which site is lowest, the barriers themselves, or any value in HSE06 or at the lower density.", "numerical_checks": "In 24 cases at contacts, r²SCAN single points in VASP came within 0.08 eV of our DFT code's for one segregation energy each and any shift, and a finer k-mesh moved those by up to 0.04 eV. A longer search found no lower site for that energy but for a form of Se in Si that only a dense sheet can take. A slab thinner by a fifth moved four dopants' energies at one contact by up to 0.07 eV from the semiconductor's interior and 0.13 eV from the metal's.", "limits": "This is one ordered interface at 0 K, with one dopant atom in each cell. It has no steps, dislocations, vacancies, clusters or second phases, which can dominate a real sample, and nothing tests whether so much of the dopant would dissolve.", "interface": "Calculated figures here are r²SCAN's, unless another method is named. NiSi (MnP type, space group Pnma, with a = 5.11, b = 3.35 and c = 5.57 Å before straining) is laid with its (001) face on Si(001), and its [2 1 0] direction along the semiconductor's [0 1 0]. The semiconductor has r²SCAN's own lattice, and the contact is strained to fit it, by +1.3% along that direction and +2.7% across it, with a shear strain of 0.5%. That leaves it under a mean tension of 3.5 GPa, which a relaxed film lacks. That stress lowers a dopant's energy inside the contact by about 0.11 eV for each 5 Å³ that it adds, and does the opposite for one that shrinks the crystal. This orientation was picked because it fits a small cell, and needn't be the one in which a real film grows. The Si ends in a plane of 5 Si (a whole one has 6), with 1 bond between those atoms. The next plane has 1 Ni, and the one over it 6 Si. At the interface, 1 Si and 1 Ni lie off the contact's own sites, and are counted with it. The bonds from the semiconductor to the contact, up to 1.2 times the sum of the covalent radii, are 8 Si–Ni of 2.30 to 2.79 Å and 7 Si–Si of 2.32 to 2.61 Å. The slab has 30 Å of the semiconductor under 17 Å of the contact. The contact's far face is held on the strained crystal's sites, and is bare. Hydrogen closes every bond of the semiconductor's far face. The learned potential PET-MAD searched over where each crystal ends and how the two lie, with single atoms of Ni and Si added or removed, and r²SCAN relaxed 10 of its lowest structures. The lowest of those was taken. Short anneals with that potential then found no lower arrangement of the same atoms, and in r²SCAN another is only 0.07 eV higher. The search may have missed a lower structure, and kept only abrupt ones, so any mixing or further reaction of the two crystals is left out. The structure wasn't compared with a measured one.", "definitions": "The segregation energy is that of the cell with B on the lowest site found at the interface, less that with it on the lowest found in one side's interior, both in place of Si. It is negative where the dopant prefers the interface, which reaches from about 3.4 Å under the boundary to 3.7 Å over it. The boundary is the height at which Si, below, meets NiSi. The energies in sites count from that lowest site at the interface. Every cell is neutral and has one dopant, so in an interior too the dopants form a sheet. Its carriers can pass to the other side, 1 to 2 nm away, so that reference isn't a bulk crystal's at a set Fermi level. The shift is the doped cell's barrier for electrons less the clean cell's, from the electrostatic potential at the deep atoms of each side, so that it includes any band bending in the first 1 to 2 nm. The barrier for holes changes by as much the other way. A barrier lies between the Fermi level and a band edge of bulk Si, and is negative where the Fermi level is in that band. B was also tried in place of Ni or as an interstitial, with DFT only where the potential put that near the lowest. Sites that replace different atoms are compared at the chemical potentials that the crystals Si and NiSi set.", "warnings": ["In r²SCAN the fit leaves NiSi under a mean tension of 3.5 GPa, which can move a misfitting dopant's energy there by tenths of an eV from a relaxed film's.", "Some of these results are doubtful; see the notes after them."], "dopant_density_in_1e14_per_cm2": 1.12, "segregation_energy_eV": {"from the interior of Si": {"r2SCAN": -0.75, "HSE06": -1.08}, "from the interior of NiSi": {"r2SCAN": -1.38, "HSE06": -1.68}}, "electron_barrier_shift_eV": {"r2SCAN": 0.01, "HSE06": 0.01}, "lowest_site_at_the_interface": {"relaxed_in": "r2SCAN", "place": "the first atomic layer of Si", "sort": "in place of Si", "height_over_the_boundary_A": 0.0, "neighbours": "4 Si at 2.04 to 2.16 Å and 2 Ni at 2.27 to 2.48 Å", "replaces_atom": 126}, "partition_energy_eV": {"inside NiSi less inside Si": {"r2SCAN": 0.63, "HSE06": 0.6}}, "barriers_eV": {"r2SCAN": {"clean": {"for electrons": 0.67, "for holes": 0.11}, "doped": {"for electrons": 0.68, "for holes": 0.1}}, "HSE06": {"clean": {"for electrons": 0.9, "for holes": 0.25}, "doped": {"for electrons": 0.91, "for holes": 0.24}}}, "at_a_lower_density_in_r2SCAN": {"dopant_density_in_1e14_per_cm2": 0.56, "segregation_energy_eV": {"from the interior of Si": -0.65, "from the interior of NiSi": -1.28}, "electron_barrier_shift_eV": 0.0, "neighbours_at_the_interface": "4 Si at 2.06 to 2.17 Å and 2 Ni at 2.26 to 2.48 Å"}, "over_all_sorts_of_site_in_r2SCAN": {"lowest_sort": {"at the interface": "as an interstitial", "inside Si": "in place of Si", "inside NiSi": "in place of Si"}, "segregation_energy_eV": {"from the interior of Si": -0.92, "from the interior of NiSi": -1.55}, "electron_barrier_shift_eV": -0.01}, "sites": [{"relaxed_in": "r2SCAN", "place": "the interior of Si", "sort": "in place of Si", "height_over_the_boundary_A": -13.6, "neighbours": "4 Si at 2.08 Å", "replaces_atom": 65, "counts_as_the_interface": false, "energy_eV": {"r2SCAN": 0.75, "HSE06": 1.08}, "raises_the_upper_ends_levels_against_the_lowers_by_eV": {"r2SCAN": -0.15}}, {"relaxed_in": "r2SCAN", "place": "the seventh atomic layer of Si", "sort": "in place of Si", "height_over_the_boundary_A": -8.2, "neighbours": "4 Si at 2.07 to 2.08 Å", "replaces_atom": 105, "counts_as_the_interface": false, "energy_eV": {"r2SCAN": 0.67}, "raises_the_upper_ends_levels_against_the_lowers_by_eV": {"r2SCAN": -0.11}}, {"relaxed_in": "r2SCAN", "place": "the third atomic layer of Si", "sort": "in place of Si", "height_over_the_boundary_A": -2.9, "neighbours": "4 Si at 2.04 to 2.10 Å", "replaces_atom": 142, "counts_as_the_interface": true, "energy_eV": {"r2SCAN": 0.37, "HSE06": 0.58}, "electron_barrier_shift_eV": {"r2SCAN": 0.1, "HSE06": 0.21}}, {"relaxed_in": "r2SCAN", "place": "the second atomic layer of Si", "sort": "in place of Si", "height_over_the_boundary_A": -1.6, "neighbours": "4 Si at 2.04 to 2.07 Å", "replaces_atom": 143, "counts_as_the_interface": true, "energy_eV": {"r2SCAN": 0.27}, "electron_barrier_shift_eV": {"r2SCAN": 0.07}}, {"relaxed_in": "r2SCAN", "place": "the second atomic layer of Si", "sort": "in place of Si", "height_over_the_boundary_A": -1.5, "neighbours": "4 Si at 2.03 to 2.06 Å", "replaces_atom": 131, "counts_as_the_interface": true, "energy_eV": {"r2SCAN": 0.21}, "electron_barrier_shift_eV": {"r2SCAN": 0.08}}, {"relaxed_in": "r2SCAN", "place": "the interface", "sort": "as an interstitial", "height_over_the_boundary_A": -0.4, "neighbours": "4 Si at 1.99 to 2.02 Å", "largest_move_of_another_atom_A": 1.5, "counts_as_the_interface": true, "energy_eV": {"r2SCAN": -0.17, "HSE06": -0.02}, "electron_barrier_shift_eV": {"r2SCAN": -0.01, "HSE06": 0.02}}, {"relaxed_in": "r2SCAN", "place": "the first atomic layer of Si", "sort": "in place of Si", "height_over_the_boundary_A": -0.4, "neighbours": "4 Si at 2.02 to 2.12 Å", "replaces_atom": 150, "counts_as_the_interface": true, "energy_eV": {"r2SCAN": 0.26}, "electron_barrier_shift_eV": {"r2SCAN": 0.03}}, {"relaxed_in": "r2SCAN", "place": "the first atomic layer of Si", "sort": "in place of Si", "height_over_the_boundary_A": 0.0, "neighbours": "4 Si at 2.04 to 2.16 Å and 2 Ni at 2.27 to 2.48 Å", "replaces_atom": 126, "counts_as_the_interface": true, "energy_eV": {"r2SCAN": 0.0, "HSE06": 0.0}, "electron_barrier_shift_eV": {"r2SCAN": 0.01, "HSE06": 0.01}}, {"relaxed_in": "r2SCAN", "place": "the interior of NiSi", "sort": "in place of Si", "height_over_the_boundary_A": 8.7, "neighbours": "6 Ni at 2.05 to 2.40 Å", "replaces_atom": 227, "counts_as_the_interface": false, "energy_eV": {"r2SCAN": 1.38, "HSE06": 1.68}}, {"relaxed_in": "r2SCAN", "place": "the interior of NiSi", "sort": "in place of Si", "height_over_the_boundary_A": 9.4, "neighbours": "6 Ni at 2.05 to 2.38 Å", "replaces_atom": 233, "counts_as_the_interface": false, "energy_eV": {"r2SCAN": 1.41}}], "change_in_an_electrons_potential_energy": {"about": "In r²SCAN, with the dopant on that lowest site: the median over the other atoms in slices of 4 Å, against the deep atoms of Si.", "height_over_the_boundary_A": [-29, -26, -22, -18, -14, -10, -5, -2, 2, 6, 10, 14, 16], "eV": [0.0, 0.0, 0.0, 0.0, 0.0, 0.0, 0.01, 0.02, -0.04, -0.02, -0.01, -0.01, 0.0]}, "structures": {"about": "Cartesian positions in Å, both relaxed in r²SCAN. The doped one has the lowest site at the interface, and began from PET-MAD's relaxed structure. Atoms count from 1.", "cell": [[3.8496, 7.6993, 0.0], [-7.6993, 7.6993, 0.0], [0.0, 0.0, 60.9708]], "boundary_z": 37.75, "held_atoms": [1, 2, 9, 10, 17, 18, 25, 26, 33, 34, 41, 42, 49, 50, 51, 52, 53, 54, 55, 56, 57, 58, 59, 60, 204, 205, 206, 207, 220, 221, 222, 223, 236, 237, 238, 239, 252, 253, 254, 255, 268, 269, 270, 271], "clean": ["Si 3.535 7.681 7.873", "Si 0.033 1.907 9.158", "Si -5.745 5.756 10.518", "Si -5.783 7.681 11.877", "Si -0.008 11.530 13.237", "Si -3.854 5.755 14.597", "Si 1.920 9.605 15.958", "Si -1.929 3.830 17.319", "Si -0.315 3.832 7.873", "Si 0.033 5.756 9.159", "Si -5.746 9.605 10.518", "Si 1.917 3.831 11.877", "Si -3.858 7.680 13.237", "Si -3.854 9.605 14.598", "Si -1.929 5.755 15.958", "Si -1.929 7.679 17.318", "Si -0.315 7.681 7.873", "Si 0.033 9.606 9.159", "Si 1.954 5.756 10.518", "Si 1.917 7.681 11.877", "Si -3.858 11.530 13.237", "Si -3.854 13.454 14.597", "Si -1.929 9.605 15.958", "Si -1.929 11.529 17.319", "Si -0.315 11.531 7.873", "Si -3.817 5.756 9.159", "Si -1.896 1.906 10.518", "Si -1.933 3.831 11.877", "Si 3.842 7.680 13.237", "Si -0.005 1.906 14.597", "Si -1.930 13.454 15.958", "Si -5.779 7.679 17.318", "Si -4.165 7.681 7.873", "Si -3.817 9.606 9.159", "Si -1.896 5.756 10.518", "Si -1.933 7.681 11.877", "Si -0.008 3.831 13.237", "Si -0.005 5.755 14.597", "Si -5.779 9.605 15.958", "Si -5.779 11.529 17.319", "Si -4.164 11.531 7.873", "Si -3.816 13.456 9.159", "Si -1.896 9.605 10.518", "Si -1.933 11.530 11.877", "Si -0.008 7.680 13.237", "Si -0.005 9.605 14.598", "Si 1.920 5.755 15.958", "Si 1.920 7.679 17.318", "H 2.062 7.680 7.670", "H -7.448 7.681 6.500", "H 0.252 3.832 6.500", "H -1.788 3.831 7.670", "H -1.788 7.683 7.670", "H 0.252 7.680 6.501", "H -1.788 11.531 7.670", "H -3.599 3.832 6.500", "H -5.638 7.681 7.670", "H -3.597 7.682 6.500", "H -5.637 11.531 7.671", "H -3.597 11.531 6.501", "Si -3.854 15.378 18.679", "Si -0.004 1.904 20.039", "Si -1.928 13.454 21.402", "Si -5.778 7.680 22.763", "Si -0.003 11.527 24.118", "Si -3.856 5.751 25.477", "Si 1.924 9.603 26.849", "Si -1.931 3.830 28.212", "Si -3.853 15.369 29.562", "Si -0.005 3.830 18.680", "Si -0.004 5.755 20.040", "Si -5.779 9.603 21.399", "Si -5.778 11.527 22.759", "Si -3.853 7.681 24.125", "Si -3.852 9.607 25.487", "Si -1.932 5.746 26.836", "Si -1.925 7.673 28.185", "Si -0.009 3.836 29.577", "Si -0.004 7.679 18.678", "Si -0.004 9.603 20.039", "Si 1.921 5.755 21.402", "Si 1.921 7.679 22.764", "Si -3.852 11.526 24.119", "Si -3.852 13.449 25.479", "Si -1.923 9.611 26.846", "Si -1.925 11.536 28.213", "Si -0.003 7.657 29.543", "Si -0.004 11.529 18.680", "Si -3.854 5.755 20.040", "Si 1.921 9.602 21.400", "Si -1.928 3.829 22.758", "Si -3.853 15.379 24.125", "Si -0.003 1.907 25.485", "Si -1.929 13.452 26.841", "Si -5.780 7.679 28.197", "Si -0.003 11.531 29.582", "Si -3.854 7.679 18.678", "Si -3.854 9.603 20.039", "Si -1.929 5.756 21.401", "Si -1.928 7.680 22.763", "Si -0.004 3.827 24.118", "Si -0.004 5.748 25.481", "Si -5.779 9.610 26.848", "Si -5.777 11.531 28.218", "Si -3.848 7.685 29.541", "Si -3.854 11.529 18.680", "Si -3.853 13.454 20.041", "Si -1.929 9.602 21.399", "Si -1.928 11.526 22.758", "Si -0.003 7.679 24.126", "Si 0.000 9.606 25.484", "Si 1.923 5.744 26.839", "Si 1.926 7.666 28.195", "Si -3.847 11.535 29.580", "Si -0.022 1.896 30.914", "Si -5.741 5.768 32.292", "Si -5.772 7.706 33.649", "Si 0.009 11.466 35.071", "Si -4.063 5.712 36.398", "Si -1.727 1.905 37.974", "Si -0.002 5.762 30.946", "Si -5.784 9.593 32.247", "Si -5.773 11.502 33.606", "Si -3.907 7.696 35.088", "Si -3.691 9.689 36.354", "Si -2.002 5.783 37.556", "Si -0.018 9.568 30.900", "Si 1.926 5.772 32.310", "Si 1.911 7.706 33.685", "Si -3.771 11.503 34.866", "Si -3.848 13.397 36.214", "Si -2.267 7.785 38.707", "Si -3.834 5.784 30.920", "Si 1.890 9.587 32.263", "Si -1.997 3.822 33.589", "Si 0.010 0.012 35.015", "Si 0.012 1.956 36.363", "Si -2.168 13.195 37.837", "Si -3.844 9.594 30.916", "Si -1.930 5.791 32.313", "Si -1.928 7.685 33.750", "Si -0.072 3.782 34.877", "Si -0.032 5.691 36.228", "Si -5.747 10.341 37.471", "Si -3.840 13.460 30.950", "Si -1.921 9.555 32.285", "Si -1.840 11.497 33.589", "Si 0.027 7.764 35.120", "Si 0.037 9.645 36.636", "Si 1.928 5.040 37.331", "Ni -5.861 9.662 39.691", "Ni 0.779 4.334 40.373", "Si -3.802 9.717 38.960", "Si -4.628 11.447 40.749", "Ni -2.969 8.458 42.410", "Ni -4.143 10.689 43.003", "Si -5.232 9.022 41.822", "Si 1.263 3.597 43.589", "Ni -0.466 6.515 39.768", "Ni -1.244 9.086 40.318", "Si 1.891 6.129 39.381", "Si 0.825 8.195 40.809", "Ni 2.346 5.218 42.394", "Ni 1.210 7.523 43.044", "Si 0.089 5.824 41.917", "Si -1.030 8.241 43.635", "Ni -2.566 11.567 39.612", "Ni -3.786 13.638 40.447", "Si -0.415 10.983 39.132", "Si -5.179 5.426 40.746", "Ni 0.052 9.830 42.382", "Ni -1.050 12.223 43.012", "Si -2.165 10.650 41.739", "Si -3.324 12.884 43.521", "Ni 2.879 8.185 39.696", "Ni -2.376 2.676 40.278", "Si -6.408 7.429 39.241", "Si -0.033 2.162 40.918", "Ni -6.016 6.835 42.350", "Ni 0.485 1.402 43.096", "Si 3.219 7.462 41.904", "Si -1.842 2.031 43.618", "Ni -3.042 5.229 39.689", "Ni -4.279 7.652 40.189", "Si -1.078 4.114 39.054", "Si -2.252 6.872 41.066", "Ni -0.762 3.649 42.432", "Ni -1.870 5.993 43.142", "Si -2.930 4.332 41.829", "Si -4.090 6.748 43.606", "Ni -1.899 9.864 37.856", "Ni -5.660 9.812 45.120", "Ni 0.883 4.401 45.786", "Si -3.396 9.184 44.576", "Si -4.540 11.441 46.317", "Ni -2.997 8.345 47.832", "Ni -5.662 9.812 50.557", "Ni 0.883 4.413 51.214", "Ni -4.153 10.652 48.504", "Si -3.394 9.131 50.017", "Si -5.266 9.025 47.302", "Si 1.271 3.621 49.037", "Si -4.553 11.446 51.802", "Ni -3.007 8.348 53.259", "Ni -4.162 10.658 53.937", "Si -5.272 9.029 52.725", "Si 1.272 3.640 54.471", "Ni -0.269 6.713 45.117", "Ni -1.424 9.052 45.796", "Si 1.985 6.023 44.569", "Si 0.834 8.346 46.332", "Ni 2.389 5.254 47.828", "Ni -0.272 6.728 50.559", "Ni -1.425 9.032 51.223", "Ni 1.233 7.555 48.509", "Si 1.997 6.041 50.020", "Si 0.123 5.926 47.297", "Si -1.034 8.247 49.049", "Si 0.834 8.366 51.802", "Ni 2.382 5.269 53.259", "Ni 1.227 7.579 53.937", "Si 0.117 5.949 52.725", "Si -1.038 8.259 54.471", "Ni -2.580 11.380 45.085", "Ni -3.731 13.657 45.746", "Si -0.329 10.685 44.543", "Si -1.472 12.988 46.323", "Ni 0.073 9.875 47.836", "Ni -2.580 11.353 50.559", "Ni -3.732 13.654 51.218", "Ni -1.078 12.191 48.509", "Si -0.315 10.665 50.019", "Si -2.190 10.575 47.287", "Si -3.342 12.871 49.044", "Si -1.473 12.986 51.803", "Ni 0.073 9.888 53.259", "Ni -1.082 12.198 53.937", "Si -2.192 10.569 52.725", "Si -3.347 12.879 54.471", "Ni 2.803 8.238 45.111", "Ni -2.222 2.855 45.793", "Si -6.454 7.588 44.573", "Si 0.059 2.181 46.320", "Ni -6.080 6.805 47.826", "Ni 2.806 8.269 50.560", "Ni -2.194 2.874 51.222", "Ni 0.459 1.401 48.505", "Si -6.474 7.587 50.016", "Si 3.204 7.461 47.295", "Si -1.810 2.081 49.048", "Si 0.065 2.207 51.802", "Ni -6.087 6.809 53.259", "Ni 0.458 1.419 53.937", "Si 3.197 7.489 52.725", "Si -1.807 2.100 54.471", "Ni -3.364 5.193 45.120", "Ni -4.494 7.520 45.782", "Si -1.099 4.472 44.618", "Si -2.240 6.822 46.326", "Ni -0.705 3.707 47.825", "Ni -3.352 5.193 50.558", "Ni -4.503 7.495 51.216", "Ni -1.845 6.022 48.505", "Si -1.086 4.501 50.016", "Si -2.967 4.398 47.293", "Si -4.109 6.712 49.042", "Si -2.245 6.828 51.801", "Ni -0.697 3.729 53.259", "Ni -1.852 6.039 53.937", "Si -2.962 4.410 52.725", "Si -4.117 6.719 54.471"], "doped": ["Si 3.535 7.681 8.038", "Si 0.033 1.907 9.323", "Si -5.744 5.756 10.683", "Si -5.776 7.680 12.043", "Si 0.000 11.529 13.403", "Si -3.843 5.755 14.764", "Si 1.933 9.604 16.125", "Si -1.912 3.829 17.486", "Si -0.315 3.832 8.038", "Si 0.033 5.756 9.324", "Si -5.745 9.605 10.683", "Si 1.923 3.831 12.043", "Si -3.850 7.680 13.404", "Si -3.843 9.605 14.764", "Si -1.916 5.754 16.125", "Si -1.912 7.679 17.486", "Si -0.315 7.681 8.038", "Si 0.033 9.606 9.324", "Si 1.955 5.756 10.683", "Si 1.923 7.680 12.043", "Si -3.850 11.529 13.403", "Si -3.843 13.454 14.764", "Si -1.916 9.604 16.125", "Si -1.912 11.529 17.487", "Si -0.315 11.531 8.038", "Si -3.817 5.756 9.323", "Si -1.894 1.906 10.683", "Si -1.927 3.831 12.043", "Si 3.849 7.680 13.403", "Si 0.007 1.906 14.764", "Si -1.916 13.453 16.125", "Si -5.762 7.679 17.485", "Si -4.165 7.681 8.038", "Si -3.817 9.606 9.324", "Si -1.895 5.756 10.683", "Si -1.927 7.680 12.043", "Si 0.000 3.830 13.403", "Si 0.007 5.755 14.764", "Si -5.766 9.604 16.125", "Si -5.762 11.529 17.487", "Si -4.164 11.531 8.038", "Si -3.816 13.456 9.324", "Si -1.895 9.605 10.683", "Si -1.926 11.530 12.043", "Si 0.000 7.680 13.403", "Si 0.007 9.605 14.764", "Si 1.933 5.754 16.125", "Si 1.938 7.679 17.486", "H 2.062 7.680 7.835", "H -7.448 7.681 6.665", "H 0.252 3.832 6.665", "H -1.788 3.831 7.834", "H -1.788 7.683 7.835", "H 0.252 7.680 6.665", "H -1.788 11.531 7.835", "H -3.599 3.832 6.665", "H -5.638 7.681 7.835", "H -3.597 7.682 6.665", "H -5.637 11.531 7.836", "H -3.597 11.531 6.665", "Si -3.835 15.378 18.847", "Si 0.019 1.903 20.209", "Si -1.905 13.453 21.570", "Si -5.750 7.678 22.933", "Si 0.026 11.527 24.287", "Si -3.822 5.749 25.650", "Si 1.958 9.600 27.016", "Si -1.890 3.822 28.384", "Si -3.812 15.371 29.735", "Si 0.014 3.829 18.848", "Si 0.019 5.755 20.208", "Si -5.755 9.602 21.570", "Si -5.750 11.528 22.929", "Si -3.824 7.679 24.295", "Si -3.819 9.606 25.654", "Si -1.898 5.743 27.011", "Si -1.890 7.677 28.354", "Si 0.032 3.820 29.756", "Si 0.014 7.679 18.846", "Si 0.019 9.603 20.208", "Si 1.945 5.754 21.570", "Si 1.949 7.678 22.933", "Si -3.823 11.527 24.289", "Si -3.819 13.449 25.654", "Si -1.889 9.610 27.010", "Si -1.886 11.532 28.381", "Si 0.033 7.658 29.709", "Si 0.014 11.528 18.848", "Si -3.831 5.754 20.208", "Si 1.945 9.602 21.569", "Si -1.900 3.829 22.927", "Si -3.824 15.376 24.295", "Si 0.030 1.906 25.652", "Si -1.892 13.454 27.016", "Si -5.739 7.686 28.371", "Si 0.037 11.526 29.748", "Si -3.836 7.679 18.846", "Si -3.832 9.602 20.208", "Si -1.905 5.755 21.569", "Si -1.900 7.678 22.932", "Si 0.025 3.828 24.288", "Si 0.029 5.748 25.654", "Si -5.745 9.610 27.015", "Si -5.741 11.526 28.391", "Si -3.806 7.700 29.719", "Si -3.836 11.528 18.848", "Si -3.831 13.454 20.209", "Si -1.905 9.601 21.568", "Si -1.900 11.526 22.927", "Si 0.026 7.676 24.295", "Si 0.033 9.605 25.651", "Si 1.957 5.743 27.014", "Si 1.965 7.668 28.367", "Si -3.807 11.531 29.748", "Si 0.029 1.883 31.110", "Si -5.693 5.767 32.448", "Si -5.700 7.671 33.839", "Si 0.096 11.519 35.285", "Si -3.736 5.716 36.761", "Si -1.711 1.917 38.033", "Si 0.033 5.758 31.103", "Si -5.730 9.586 32.455", "Si -5.743 11.525 33.783", "Si -3.827 7.639 35.291", "Si -3.671 9.685 36.445", "B -1.839 5.827 37.794", "Si 0.025 9.566 31.072", "Si 1.966 5.765 32.455", "Si 1.945 7.671 33.852", "Si -3.720 11.529 35.007", "Si -3.788 13.397 36.379", "Si -2.250 7.650 38.618", "Si -3.792 5.786 31.075", "Si 1.926 9.570 32.444", "Si -1.958 3.822 33.746", "Si 0.057 -0.007 35.160", "Si 0.049 1.961 36.459", "Si -2.046 13.245 37.987", "Si -3.795 9.608 31.110", "Si -1.894 5.790 32.467", "Si -1.886 7.681 33.906", "Si -0.053 3.832 35.050", "Si -0.186 5.693 36.500", "Si -5.716 10.351 37.554", "Si -3.795 13.457 31.110", "Si -1.862 9.576 32.477", "Si -1.760 11.532 33.783", "Si 0.053 7.702 35.278", "Si 0.083 9.613 36.717", "Si 1.921 5.040 37.413", "Ni -5.800 9.691 39.751", "Ni 0.717 4.325 40.340", "Si -3.737 9.688 39.035", "Si -4.607 11.467 40.757", "Ni -2.999 8.423 42.431", "Ni -4.156 10.693 43.026", "Si -5.245 9.024 41.865", "Si 1.246 3.600 43.579", "Ni -0.478 6.551 39.734", "Ni -1.448 8.990 40.364", "Si 1.900 6.107 39.466", "Si 0.769 8.258 40.782", "Ni 2.326 5.229 42.378", "Ni 1.181 7.527 43.030", "Si 0.066 5.834 41.877", "Si -1.040 8.244 43.621", "Ni -2.484 11.547 39.641", "Ni -3.754 13.646 40.469", "Si -0.379 10.751 39.237", "Si -5.195 5.436 40.792", "Ni 0.047 9.838 42.345", "Ni -1.045 12.220 43.013", "Si -2.188 10.630 41.788", "Si -3.342 12.885 43.529", "Ni 2.832 8.187 39.731", "Ni -2.244 2.764 40.260", "Si -6.419 7.508 39.311", "Si 0.002 2.135 40.930", "Ni -6.028 6.837 42.372", "Ni 0.468 1.399 43.113", "Si 3.206 7.464 41.919", "Si -1.856 2.035 43.609", "Ni -3.174 5.273 39.545", "Ni -4.252 7.675 40.209", "Si -1.095 4.252 38.923", "Si -2.285 6.820 41.048", "Ni -0.777 3.652 42.405", "Ni -1.889 5.987 43.117", "Si -2.943 4.353 41.774", "Si -4.105 6.739 43.626", "Ni -1.870 9.756 37.902", "Ni -5.670 9.817 45.119", "Ni 0.866 4.404 45.772", "Si -3.406 9.176 44.582", "Si -4.550 11.443 46.312", "Ni -3.003 8.346 47.833", "Ni -5.666 9.812 50.557", "Ni 0.882 4.412 51.213", "Ni -4.158 10.653 48.500", "Si -3.397 9.132 50.018", "Si -5.274 9.028 47.303", "Si 1.266 3.620 49.037", "Si -4.556 11.446 51.803", "Ni -3.007 8.349 53.259", "Ni -4.162 10.658 53.937", "Si -5.272 9.029 52.725", "Si 1.272 3.640 54.471", "Ni -0.287 6.713 45.108", "Ni -1.430 9.053 45.788", "Si 1.966 6.030 44.560", "Si 0.819 8.343 46.329", "Ni 2.378 5.254 47.822", "Ni -0.277 6.727 50.559", "Ni -1.426 9.032 51.224", "Ni 1.224 7.555 48.507", "Si 1.991 6.041 50.016", "Si 0.112 5.924 47.294", "Si -1.041 8.245 49.051", "Si 0.831 8.364 51.802", "Ni 2.382 5.269 53.259", "Ni 1.227 7.579 53.937", "Si 0.117 5.949 52.725", "Si -1.038 8.259 54.471", "Ni -2.583 11.381 45.083", "Ni -3.751 13.654 45.748", "Si -0.330 10.682 44.537", "Si -1.479 12.987 46.325", "Ni 0.065 9.875 47.833", "Ni -2.585 11.354 50.558", "Ni -3.736 13.654 51.215", "Ni -1.085 12.190 48.509", "Si -0.320 10.665 50.018", "Si -2.195 10.574 47.285", "Si -3.350 12.870 49.042", "Si -1.477 12.987 51.803", "Ni 0.073 9.888 53.259", "Ni -1.082 12.198 53.937", "Si -2.192 10.569 52.725", "Si -3.347 12.879 54.471", "Ni 2.782 8.238 45.107", "Ni -2.227 2.853 45.789", "Si -6.465 7.589 44.592", "Si 0.048 2.182 46.315", "Ni -6.088 6.805 47.825", "Ni 2.801 8.268 50.559", "Ni -2.198 2.873 51.220", "Ni 0.452 1.400 48.501", "Si -6.479 7.589 50.016", "Si 3.192 7.462 47.293", "Si -1.817 2.079 49.047", "Si 0.062 2.206 51.802", "Ni -6.087 6.809 53.259", "Ni 0.458 1.419 53.937", "Si 3.197 7.489 52.725", "Si -1.807 2.100 54.471", "Ni -3.366 5.189 45.122", "Ni -4.500 7.518 45.794", "Si -1.111 4.468 44.594", "Si -2.247 6.821 46.329", "Ni -0.711 3.706 47.826", "Ni -3.357 5.193 50.558", "Ni -4.507 7.495 51.215", "Ni -1.852 6.020 48.506", "Si -1.090 4.501 50.016", "Si -2.972 4.395 47.294", "Si -4.116 6.711 49.042", "Si -2.248 6.827 51.802", "Ni -0.697 3.729 53.259", "Ni -1.852 6.039 53.937", "Si -2.962 4.410 52.725", "Si -4.117 6.719 54.471"]}, "notes_on_the_results": {"warnings": ["At the interface r²SCAN puts B 0.17 eV lower as an interstitial, so the main values aren't those of its lowest site.", "On some of the other sites r²SCAN's Fermi level reaches a band edge, which limits their shifts."]}, "run_times": ["r²SCAN relaxation in our DFT code, 38 runs (271 to 272 atoms): 325 to 1,007 s each on 16 vCPUs (AMD EPYC).", "search of the dopant's sites with the learned potential PET-MAD (271 atoms): 1,949 s on 16 vCPUs (AMD EPYC).", "r²SCAN single point in our DFT code, 14 runs (2 to 272 atoms): 3 to 324 s each on 16 vCPUs (AMD EPYC).", "r²SCAN single point in our DFT code, 18 runs (271 to 542 atoms): 276 to 722 s each on 32 vCPUs (AMD EPYC).", "HSE06 single point in our DFT code, 6 runs (271 to 272 atoms): 439 to 1,128 s each on 60 vCPUs (AMD EPYC, Intel Xeon).", "HSE06 single point in our DFT code, 6 runs (271 to 272 atoms): 431 to 537 s each on 32 vCPUs (AMD EPYC).", "HSE06 single point in our DFT code (2 atoms): 7 s on 16 vCPUs (AMD EPYC).", "r²SCAN relaxation in our DFT code, 4 runs (542 atoms): 706 to 1,214 s each on 60 vCPUs (AMD EPYC, Intel Xeon).", "r²SCAN band edges of a bulk crystal in our DFT code, 2 runs (2 atoms): 5 s each on 16 vCPUs (AMD EPYC).", "HSE06 band edges of a bulk crystal in our DFT code (2 atoms): 7 s on 16 vCPUs (AMD EPYC)."]}